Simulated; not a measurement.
{"film": "hydrogenated amorphous silicon nitride (SiN:H) with 20% H", "guest": "Sc", "charge": "+1", "method": "Plane-wave PAW DFT in our DFT code, at Γ, in fixed periodic cells with one added atom of the guest. Many starts were proposed by a learned potential, and r²SCAN found every structure here, with a cutoff of 330 eV, coarse grids and a held total spin. Energies are single points at those structures, with a free spin and the program's search for lower electronic states, in r²SCAN, r²SCAN+rVV10 and PBEsol at 570 eV, and in HSE06 and DD-PBE0 at 510 eV. (The cutoffs are smooth, and the program's warnings quote their upper ends, 10% higher.) Another method may prefer another site, spin or path than r²SCAN's. DD-PBE0 is PBE0 with 1/ε∞ of exact exchange, here 0.28. A full shell with a wide gap was tested for a magnetic state only in r²SCAN. There is no spin–orbit coupling, and no thermal or zero-point term. A cell's highest filled and lowest empty Kohn–Sham levels are given where they lie at the guest, shifted for its images, which can put them outside the gap.", "cells": "The film is modelled by 5 periodic cells, with no surface, which were chosen from 12 for a low energy and a wide gap. Each was built from chosen groups, with no dangling bond, by Wooten, Winer and Weaire's bond switching on our own rough springs, at a chosen 2.5 g/cm³, so its chemistry is assumed, and a deposited film has more defects. The learned potential PET-MAD-S 1.6 then relaxed each, with or without a brief anneal, and kept whichever of 40 or more local disturbances lowered it, and r²SCAN+rVV10 relaxed it to zero stress. This record uses 4 of them. Once relaxed, the fourth has one twofold N.", "check_against_measurements": "This has only loose comparisons. r²SCAN's barrier of Cu⁺ is 31% over a tracer's 1.1 eV in a CVD nitride with 16% H (Gupta et al., Appl. Phys. Lett., 1992, where the charge is our assumption). Na⁺'s is nine times a fit to flat-band shifts, whose prefactor is too low for a hop in the bulk. In the method's main check, which it missed, singly charged ions' barriers in SiO₂ and As₂Se₃ were about a quarter too low.", "known_errors": "Cells' barriers scatter by a median 21% of their mean. A missed chain leaves a barrier too high, and a missed site too low. Searched twice as hard from another seed, 11 barriers under 2.8 eV moved by a mean of 7% (37% at worst). Higher ones are usually too high: 11 moved by a mean of 12% (39% at worst), mostly downwards. The RPA, at r²SCAN's structures, differed from 113 full shells' barriers by a mean of 4%, and VASP's r²SCAN from 14 barriers by 1%. In cells four times as large, 9 barriers at charge +1 moved by a mean of 1.4%, and 3 other saddles weren't found again. Real films have rarer and deeper traps, and other defects, than a few small cells do.", "film_alone": {"atoms_in_a_cell": {"Si": 44, "N": 62, "H": 26}, "density_g_per_cm3": 2.55, "r²SCAN_permittivity_at_Γ_as_a_median_of_three_cells": {"static": 6.71, "optical": 3.53}, "gap_at_Γ_eV": {"r²SCAN": 4.3, "r²SCAN+rVV10": 4.19, "PBEsol": 3.71, "HSE06": 5.17, "DD-PBE0": 6.19}, "flaws_summed_over_these_cells": {"N with 4 bonds": 1, "N with 2 bonds": 1}}, "definitions": "A cell's barrier is the highest top on the lowest chain of hops found that takes the guest from its lowest site to a site at least 10 Å away, and counts from the lowest site. The search, in r²SCAN, pulled the guest from the low sites in many directions, ran elastic bands between some of them, converged the saddles that mattered, and relaxed to both sides of each. The other methods were run only at the first site and r²SCAN's one or two highest tops, so they can miss their own highest. It's that atom's own barrier, with no field and no other defect. The charge is the whole cell's, and the barrier has no correction for its images. The film's strain energy is that of its atoms as they stand, with the guest taken away, over the untouched film. Its lasting change compares the last site with the first, each emptied and relaxed. Two of the film's atoms count as bonded up to 0.33 Å over their covalent radii's sum, unless both are Si, Ge, B or P and they share two or more N, O or C neighbours. A bond is listed as broken or made only if their distance also changes by over 0.5 Å, and a metal's contacts with metals, Si or Ge aren't listed.", "this_charge's_mean_energy_over_the_stablest_at_mid-gap_eV": {"r²SCAN": 0.0, "HSE06": 0.0}, "methods_spread_percent_of_r²SCAN's": 10, "methods_agree_on_the_cells'_order": true, "rates": {"about": "log₁₀ of the rate a second of such a move, from each method's mean barrier, with an assumed prefactor of 10¹³ a second, no field, and the film and the charge unchanged. An error of 0.2 eV is 1.5 powers of ten at 400 °C.", "100 °C": {"r²SCAN": -35.6, "r²SCAN+rVV10": -35.8, "PBEsol": -31.4, "HSE06": -35.6, "DD-PBE0": -36.2, "r²SCAN's_slowest_and_fastest_cells": [-44.6, -28.5]}, "400 °C": {"r²SCAN": -14.0, "r²SCAN+rVV10": -14.0, "PBEsol": -11.6, "HSE06": -14.0, "DD-PBE0": -14.3, "r²SCAN's_slowest_and_fastest_cells": [-18.9, -10.0]}}, "by_cell": {"cell 1": {"search": "8 paths that a learned potential proposed, 509 pulls (68 of them drawing together atoms of the film that had lost a bond) and 19 bands met 245 sites and 61 converged saddles, in 21,888 force calls, of which the last 7,667 gained little or nothing.", "r²SCAN": {"lowest_site": {"film's_bonds_changed": {"broken": {"Si–N": 1, "N–H": 1}, "made": {"Si–H": 1}}, "neighbours_Å": "N 2.02, N 2.19, N 2.28, N 2.58, N 2.62, N 2.78, N 2.88, N 2.96", "guest's_Bader_charge_e": 1.98, "cell's_moment_μB": 0, "lowest_empty_level": {"over_the_film's_valence_edge_eV": 2.5, "share_on_the_guest": 0.76}, "film's_strain_energy_eV": 5.41, "atoms_within_3.6_Å_of_the_guest_xyz": "N -1.76 0.72 -0.67; N 0.30 1.80 1.21; N 0.06 -2.20 0.59; N -1.18 -0.51 2.23; N 2.11 -1.28 -0.89; N 0.13 2.25 -1.63; Si 0.21 -1.65 2.27; Si 1.08 2.63 -0.18; N 1.54 -0.57 2.37; N 2.43 1.61 -0.51; Si -1.56 2.36 -1.11; H 2.11 -1.13 -1.89; Si 1.23 -2.74 -0.62; Si 1.31 1.14 2.57; H 0.41 -2.93 -1.83; Si -3.45 0.45 -0.55; Si -1.13 2.89 1.73; Si -2.78 -1.30 1.80"}, "highest_top": {"distance_from_the_lowest_site_Å": 3.3, "film's_bonds_changed_since_then": "none", "neighbours_Å": "N 2.00, N 2.06, N 2.08, N 2.34, N 2.37, Si 2.47, N 2.52, N 2.98", "guest's_Bader_charge_e": 1.84, "cell's_moment_μB": 0, "lowest_empty_level": {"over_the_film's_valence_edge_eV": 2.28, "share_on_the_guest": 0.51}, "film's_strain_energy_eV": 6.51, "atoms_within_3.6_Å_of_the_guest_xyz": "N 0.64 1.20 1.48; N 0.85 -0.06 -1.87; N -1.64 0.56 -1.15; N 1.55 -1.49 0.92; N -0.94 -1.57 1.51; Si -0.70 -0.54 -2.25; Si 0.05 -2.44 0.38; N -0.73 -2.07 -1.25; H -2.42 -0.03 -0.80; Si 1.61 -0.24 2.19; Si 1.91 2.05 0.32; H -1.94 -1.62 1.34; N -2.40 1.17 1.31; Si -2.22 2.06 -0.19; Si -1.10 1.50 2.41; Si 1.25 1.44 -2.49; N 1.39 2.65 -1.25; N 3.16 0.92 -0.16; Si -0.78 -1.23 3.29"}, "hops": [{"top_eV": 4.27, "neighbours_at_the_top_Å": "N 2.00, N 2.06, N 2.08, N 2.34, N 2.37, Si 2.47, N 2.52, N 2.98", "next_site_eV": 1.58, "neighbours_there_Å": "N 2.08, N 2.17, N 2.17, N 2.27, N 2.29, N 2.49", "guest_moves_Å": 5.3, "film's_largest_move_Å": 2.5, "lesser_sites_passed": 1}, {"top_eV": 3.34, "neighbours_at_the_top_Å": "N 2.02, N 2.15, N 2.32, N 2.63, N 2.70, N 2.86", "next_site_eV": 3.06, "neighbours_there_Å": "N 2.10, N 2.20, N 2.23, N 2.25, N 2.40, Si 2.52, N 2.66", "guest_moves_Å": 1.4, "film's_largest_move_Å": 1.7, "lesser_sites_passed": 2}, {"top_eV": 3.28, "neighbours_at_the_top_Å": "N 2.02, N 2.18, H 2.25, H 2.29, N 2.29, N 2.32", "next_site_eV": 2.09, "neighbours_there_Å": "N 2.04, N 2.24, H 2.26, N 2.35, N 2.38, N 2.69", "guest_moves_Å": 1.5, "film's_largest_move_Å": 2.1, "lesser_sites_passed": 1}, {"top_eV": 3.79, "neighbours_at_the_top_Å": "N 1.97, H 1.98, H 2.19, N 2.32, H 2.59", "next_site_eV": 3.57, "neighbours_there_Å": "N 1.98, H 2.11, H 2.29, N 2.30, N 2.32, N 2.93", "guest_moves_Å": 2.2, "film's_largest_move_Å": 0.8}, {"top_eV": 3.86, "top_is": "the highest point of a pull or a band, as no saddle converged", "neighbours_at_the_top_Å": "N 1.92, H 2.12, N 2.21, N 2.41, N 2.80", "next_site_eV": 2.76, "neighbours_there_Å": "N 2.04, N 2.10, N 2.20, N 2.25, H 2.52", "guest_moves_Å": 0.9, "film's_largest_move_Å": 0.7}, {"top_eV": 3.78, "neighbours_at_the_top_Å": "N 1.91, N 2.21, N 2.74", "next_site_eV": 2.42, "neighbours_there_Å": "N 2.05, N 2.24, N 2.25, N 2.36, N 2.42", "guest_moves_Å": 2.5, "film's_largest_move_Å": 1.1}], "film's_bonds_changed_at_the_end": {"broken": {"Si–N": 1}, "made": {"Si–N": 1}}, "lasting_change_in_the_film_eV": -0.02}}, "cell 2": {"search": "6 paths that a learned potential proposed, 444 pulls (104 of them drawing together atoms of the film that had lost a bond) and 18 bands met 262 sites and 58 converged saddles, in 22,239 force calls, of which the last 7,670 gained little or nothing.", "r²SCAN": {"lowest_site": {"film's_bonds_changed": {"broken": {"N–H": 1}, "made": {"Si–H": 1}}, "neighbours_Å": "H 1.91, N 2.13, N 2.18, N 2.53, N 2.55, N 2.60, N 2.86", "guest's_Bader_charge_e": 1.97, "cell's_moment_μB": 0, "lowest_empty_level": {"over_the_film's_valence_edge_eV": 2.95, "share_on_the_guest": 0.71}, "film's_strain_energy_eV": 6.25, "atoms_within_3.6_Å_of_the_guest_xyz": "H 0.46 0.27 1.83; N 1.20 0.55 -1.67; N 0.74 2.02 0.34; N 1.92 -1.63 -0.16; N -2.12 0.20 -1.40; N -2.22 -1.17 0.70; H 2.54 -0.89 -0.47; N -2.23 1.38 1.14; Si 1.45 2.18 -1.36; Si 1.46 1.64 2.03; H -1.96 0.38 -2.39; Si -2.58 1.65 -0.55; Si -2.74 -1.38 -0.95; Si 1.28 -2.59 -1.53; Si 0.87 -0.16 -3.15; N 0.31 -1.77 -2.79; Si -0.40 3.35 0.43; N -1.50 2.95 -0.82; Si -2.90 -0.03 1.87"}, "highest_top": {"distance_from_the_lowest_site_Å": 3.1, "film's_bonds_changed_since_then": {"broken": {"Si–H": 2}, "made": {"N–H": 1}}, "neighbours_Å": "H 1.81, N 2.31, N 2.43, Si 2.43, N 2.64, N 2.71, N 2.72", "guest's_Bader_charge_e": 1.73, "cell's_moment_μB": 0, "highest_filled_level": {"over_the_film's_valence_edge_eV": 0.66, "share_on_the_guest": 0.25}, "lowest_empty_level": {"over_the_film's_valence_edge_eV": 3.04, "share_on_the_guest": 0.68}, "film's_strain_energy_eV": 4.91, "atoms_within_3.6_Å_of_the_guest_xyz": "H 0.59 0.16 1.71; N -1.79 0.03 -1.47; N -1.77 -1.45 0.82; Si 2.24 0.69 -0.63; H 0.53 -1.36 2.14; N -0.75 2.39 -0.83; N -2.16 1.22 1.11; N 1.37 0.71 -2.24; Si -2.24 1.48 -0.60; N 2.72 -1.03 -0.35; Si -2.49 -1.40 -0.82; Si 0.18 1.96 -2.27; Si -2.46 -0.28 1.96; H 2.72 -1.45 -1.28; N 0.04 -2.15 2.61; Si -1.01 -2.89 1.48"}, "hops": [{"top_eV": 1.66, "neighbours_at_the_top_Å": "H 1.73, N 2.03, N 2.25, N 2.28, N 2.29", "next_site_eV": 0.4, "neighbours_there_Å": "H 1.78, N 2.15, N 2.22, N 2.25, N 2.80, N 2.84", "guest_moves_Å": 0.5, "film's_largest_move_Å": 3.3, "lesser_sites_passed": 3}, {"top_eV": 3.4, "neighbours_at_the_top_Å": "H 2.02, N 2.38, N 2.54, N 2.58, N 2.67, N 2.72, N 2.72", "next_site_eV": 2.52, "neighbours_there_Å": "H 1.74, N 2.36, N 2.39, N 2.55, N 2.66, N 2.73, N 2.79", "guest_moves_Å": 1.4, "film's_largest_move_Å": 2.4, "lesser_sites_passed": 2}, {"top_eV": 3.86, "neighbours_at_the_top_Å": "H 1.81, N 2.31, N 2.43, Si 2.43, N 2.64, N 2.71, N 2.72", "next_site_eV": 2.83, "neighbours_there_Å": "H 1.88, N 2.42, N 2.46, N 2.54, N 2.94", "guest_moves_Å": 2.8, "film's_largest_move_Å": 2.7}, {"top_eV": 3.64, "neighbours_at_the_top_Å": "H 1.95, N 2.26, N 2.43, N 2.54, N 2.67", "next_site_eV": 2.28, "neighbours_there_Å": "N 2.03, N 2.22, N 2.38, N 2.48, N 2.65, Si 2.65", "guest_moves_Å": 3.8, "film's_largest_move_Å": 1.6, "lesser_sites_passed": 2}, {"top_eV": 2.96, "neighbours_at_the_top_Å": "N 2.26, N 2.31, N 2.39, N 2.59, N 2.67, N 2.91", "next_site_eV": 2.27, "neighbours_there_Å": "N 1.99, H 2.18, N 2.39, N 2.47, Si 2.69", "guest_moves_Å": 2.6, "film's_largest_move_Å": 2.5, "lesser_sites_passed": 1}, {"top_eV": 3.69, "neighbours_at_the_top_Å": "H 1.93, N 2.13, H 2.17, N 2.30, N 2.38", "next_site_eV": 2.78, "neighbours_there_Å": "H 1.93, N 1.97, N 2.16, H 2.18, H 2.58, Si 2.80", "guest_moves_Å": 3.7, "film's_largest_move_Å": 2.0, "lesser_sites_passed": 1}], "film's_bonds_changed_at_the_end": {"broken": {"Si–H": 2, "Si–N": 1}, "made": {"Si–H": 1, "N–H": 1}}, "lasting_change_in_the_film_eV": 1.78}}, "cell 3": {"search": "23 paths that a learned potential proposed, 1165 pulls (248 of them drawing together atoms of the film that had lost a bond) and 37 bands met 503 sites and 147 converged saddles, in 53,864 force calls, of which the last 7,324 gained little or nothing. It had gone on from a lower site that was found after it first ended.", "r²SCAN": {"lowest_site": {"film's_bonds_changed": {"broken": {"Si–N": 2, "Si–H": 1, "N–H": 3}, "made": {"Si–N": 2, "Si–H": 1, "N–H": 2}}, "neighbours_Å": "H 1.85, N 2.10, N 2.37, N 2.38, N 2.38, N 2.52", "guest's_Bader_charge_e": 1.96, "cell's_moment_μB": 0, "lowest_empty_level": {"over_the_film's_valence_edge_eV": 2.9, "share_on_the_guest": 0.64}, "film's_strain_energy_eV": 4.81, "atoms_within_3.6_Å_of_the_guest_xyz": "H 0.00 -1.50 1.08; N -1.17 1.67 0.49; N 1.01 0.55 2.07; N 1.10 1.92 -0.87; N 1.25 -0.44 -1.98; H 1.62 -0.27 1.91; N -0.94 -1.87 -1.41; H -0.66 -2.53 -0.68; Si 0.99 1.24 -2.52; Si -0.36 3.03 -0.17; Si 0.23 -1.65 -2.72; N 3.21 -0.04 -0.08; Si -1.95 1.63 2.01; Si 2.80 1.64 -0.40; Si -0.05 -0.12 3.34; N -1.73 0.08 2.87; Si 2.97 -0.80 -1.61; N -0.61 1.49 -3.11; H 0.07 -3.07 1.71"}, "highest_top": {"distance_from_the_lowest_site_Å": 6.7, "film's_bonds_changed_since_then": "none", "neighbours_Å": "H 1.73, H 2.25, N 2.28, N 2.33, H 2.37, N 2.75, N 2.81", "guest's_Bader_charge_e": 1.88, "cell's_moment_μB": 0, "lowest_empty_level": {"over_the_film's_valence_edge_eV": 2.09, "share_on_the_guest": 0.63}, "film's_strain_energy_eV": 5.62, "atoms_within_3.6_Å_of_the_guest_xyz": "H 1.33 1.11 -0.03; H 0.96 -0.58 -1.95; N -0.17 0.60 2.20; N -2.25 0.08 0.60; H -1.26 1.53 -1.30; N -1.27 2.16 -0.50; Si -1.61 -0.37 2.14; N -1.70 -2.06 -0.64; N -1.75 0.14 -2.16; N -1.05 -1.90 1.78; H 0.88 1.76 -2.01; Si -2.64 -0.66 -0.93; N 2.30 -0.74 1.67; Si 1.28 0.61 -2.83; Si -2.59 1.74 0.60; Si 1.31 -0.11 2.97; Si 3.35 0.20 0.53; N 3.23 -0.62 -1.04; H 3.04 1.63 0.60; H -2.30 0.94 -2.48; H -0.61 -2.39 2.55"}, "hops": [{"top_eV": 2.23, "neighbours_at_the_top_Å": "H 1.80, N 2.12, N 2.27, H 2.32", "next_site_eV": 1.87, "neighbours_there_Å": "H 1.76, N 2.10, N 2.31, N 2.40", "guest_moves_Å": 4.1, "film's_largest_move_Å": 4.9, "lesser_sites_passed": 2}, {"top_eV": 3.19, "neighbours_at_the_top_Å": "H 1.75, H 2.12, N 2.22, N 2.38, N 2.73", "next_site_eV": 2.39, "neighbours_there_Å": "H 1.78, H 2.15, N 2.15, H 2.17, N 2.24, H 2.37, N 2.76", "guest_moves_Å": 4.5, "film's_largest_move_Å": 1.7, "lesser_sites_passed": 3}, {"top_eV": 3.21, "neighbours_at_the_top_Å": "H 1.73, H 2.25, N 2.28, N 2.33, H 2.37, N 2.75, N 2.81", "next_site_eV": 1.36, "neighbours_there_Å": "H 1.97, H 2.19, N 2.26, N 2.31, N 2.44, N 2.51, N 2.56, N 2.60", "guest_moves_Å": 1.4, "film's_largest_move_Å": 4.7, "lesser_sites_passed": 2}, {"top_eV": 3.08, "neighbours_at_the_top_Å": "H 1.91, N 2.14, N 2.30, N 2.33, H 2.35, N 2.45, N 2.49", "next_site_eV": 2.77, "neighbours_there_Å": "N 2.19, N 2.31, N 2.37, N 2.41, N 2.42, N 2.51, N 2.74", "guest_moves_Å": 4.7, "film's_largest_move_Å": 1.7, "lesser_sites_passed": 4}, {"top_eV": 3.16, "neighbours_at_the_top_Å": "N 2.13, N 2.17, N 2.22, N 2.27, N 2.60", "next_site_eV": 2.65, "neighbours_there_Å": "N 2.22, H 2.25, N 2.26, N 2.36, N 2.46, N 2.83", "guest_moves_Å": 3.0, "film's_largest_move_Å": 1.3, "lesser_sites_passed": 1}, {"top_eV": 3.2, "neighbours_at_the_top_Å": "N 2.33, N 2.38, N 2.50, N 2.57, N 2.74", "next_site_eV": 2.82, "neighbours_there_Å": "N 2.18, N 2.23, N 2.25, N 2.35, N 2.84", "guest_moves_Å": 2.2, "film's_largest_move_Å": 1.6}], "film's_bonds_changed_at_the_end": {"broken": {"Si–N": 1}, "made": {"Si–N": 1, "Si–H": 1}}, "lasting_change_in_the_film_eV": 1.14}}, "cell 4": {"search": "6 paths that a learned potential proposed, 645 pulls (223 of them drawing together atoms of the film that had lost a bond) and 26 bands met 332 sites and 74 converged saddles, in 32,101 force calls, of which the last 3,782 gained little or nothing.", "r²SCAN": {"lowest_site": {"film's_bonds_changed": {"broken": {"Si–H": 1, "Si–N": 2, "N–H": 2}, "made": {"Si–N": 1, "Si–Si": 1, "N–H": 1, "H–H": 1}}, "neighbours_Å": "N 2.04, N 2.06, N 2.28, N 2.44", "cell's_moment_μB": 0, "lowest_empty_level": {"over_the_film's_valence_edge_eV": 2.61, "share_on_the_guest": 0.74}, "film's_strain_energy_eV": 6.19, "atoms_within_3.6_Å_of_the_guest_xyz": "N 1.36 -1.49 -0.30; N 0.13 0.56 1.98; N 1.61 0.75 -1.44; N -1.95 -1.11 -0.97; H -2.27 -1.22 0.01; H 0.33 2.35 -1.20; H 1.12 0.94 -2.31; Si 2.49 -0.76 -1.33; H 2.18 1.55 -1.22; N -1.41 2.64 0.91; Si -0.88 1.93 2.38; H 0.13 -1.04 -3.22; Si 0.50 -0.51 3.31; H 2.49 -0.25 2.31; Si 1.79 -2.97 0.43; N -3.30 0.63 1.03"}, "highest_top": {"distance_from_the_lowest_site_Å": 6.5, "film's_bonds_changed_since_then": {"broken": {"Si–N": 1, "N–H": 1, "H–H": 1}, "made": {"Si–N": 1, "N–H": 2}}, "neighbours_Å": "H 1.79, H 1.94, N 2.31, N 2.33, N 2.45, N 2.67", "cell's_moment_μB": 0, "lowest_empty_level": {"over_the_film's_valence_edge_eV": 1.89, "share_on_the_guest": 0.66}, "film's_strain_energy_eV": 6.65, "atoms_within_3.6_Å_of_the_guest_xyz": "H -0.83 -0.53 1.50; H 0.61 -0.97 -1.56; N -2.16 -0.48 -0.65; N -1.05 1.89 -0.87; N 1.53 1.54 -1.13; H -0.59 1.00 2.24; N -0.13 1.85 1.90; N 1.03 -2.45 0.29; H 1.74 2.21 -0.38; H 2.00 -2.14 0.42; Si 0.73 -2.50 -1.45; Si -1.01 2.73 0.70; Si -2.54 1.15 -1.42; Si 0.20 2.33 -2.17; Si -2.90 -1.16 0.97; Si -2.07 -1.57 -2.04; H 0.49 -0.86 -3.32; N -0.91 -2.83 -1.85; H -1.52 -0.70 -3.10"}, "hops": [{"top_eV": 1.86, "neighbours_at_the_top_Å": "H 1.90, H 1.97, N 2.02, H 2.25, N 2.30, N 2.68", "next_site_eV": 0.42, "neighbours_there_Å": "N 2.09, N 2.26, H 2.30, N 2.40, N 2.43, H 2.53, N 2.81, N 2.83", "guest_moves_Å": 0.9, "film's_largest_move_Å": 4.2, "lesser_sites_passed": 2}, {"top_eV": 2.13, "top_is": "the highest point of a pull or a band, as no saddle converged", "neighbours_at_the_top_Å": "N 2.06, N 2.23, H 2.24, N 2.47, N 2.49, H 2.52, N 2.52", "next_site_eV": 0.48, "neighbours_there_Å": "N 2.08, N 2.12, H 2.23, H 2.45, N 2.50, N 2.51", "guest_moves_Å": 0.4, "film's_largest_move_Å": 3.8, "lesser_sites_passed": 1}, {"top_eV": 1.96, "top_is": "the highest point of a pull or a band, as no saddle converged", "neighbours_at_the_top_Å": "N 2.09, N 2.19, H 2.21, H 2.45, N 2.48, N 2.50", "next_site_eV": 0.42, "neighbours_there_Å": "N 2.09, N 2.26, H 2.32, N 2.41, N 2.43, H 2.53, N 2.78, N 2.83", "guest_moves_Å": 0.4, "film's_largest_move_Å": 3.1}, {"top_eV": 1.92, "neighbours_at_the_top_Å": "H 2.16, H 2.17, N 2.17, N 2.20, N 2.37, N 2.46, N 2.83", "next_site_eV": 0.29, "neighbours_there_Å": "H 1.98, N 2.01, N 2.24, N 2.36, N 2.50, N 2.61, N 2.98", "guest_moves_Å": 2.2, "film's_largest_move_Å": 2.8}, {"top_eV": 2.68, "neighbours_at_the_top_Å": "N 1.99, N 2.14, N 2.15, N 2.29, H 2.46, N 2.94", "next_site_eV": 0.92, "neighbours_there_Å": "N 2.05, N 2.05, N 2.22, N 2.45, N 2.55", "guest_moves_Å": 1.9, "film's_largest_move_Å": 2.8}, {"top_eV": 3.07, "neighbours_at_the_top_Å": "H 1.79, H 1.94, N 2.31, N 2.33, N 2.45, N 2.67", "next_site_eV": 1.65, "neighbours_there_Å": "H 1.82, N 1.94, N 2.20, N 2.26, N 2.45", "guest_moves_Å": 8.0, "film's_largest_move_Å": 6.5, "lesser_sites_passed": 8}], "film's_bonds_changed_at_the_end": {"broken": {"Si–N": 2, "N–H": 1, "H–H": 1}, "made": {"Si–N": 1, "Si–H": 1, "N–H": 2}}, "lasting_change_in_the_film_eV": -5.46}}}, "doubts": ["Some of these results are doubtful; see the notes after them."], "notes_on_the_results": {"doubts": ["In cell 2 the guest leaves the film damaged, so a lower way probably exists, which may be a collective one.", "In cell 3 the guest leaves the film damaged, so a lower way probably exists, which may be a collective one.", "At the lowest site in cell 4, the guest binds to or undoes a flaw of the cell's own (N with 2 bonds), which may hold some of the charge, and may be rarer in a real film.", "In cell 4 the guest leaves the film damaged, so a lower way probably exists, which may be a collective one.", "In the single step over the highest top in cell 4, one of the film's atoms moves 2.2 Å, and the guest only 0.3 Å. That may be what frees the guest, or a lower chain may avoid it."]}, "run_times": ["further relaxations at one charge, in r²SCAN at the searches' cutoff, in our DFT code, 4 runs (133 atoms): 578 to 1,675 s each on 8 vCPUs (AMD EPYC).", "a stretch of the search for hops, in r²SCAN at the searches' cutoff, in our DFT code, 24 runs (133 atoms): 3 to 8,476 s each on 16 vCPUs (AMD EPYC, AMD EPYC 9755, Intel Xeon, Intel Xeon 6975P-C).", "searches for saddles and their ends with a learned potential, and not DFT, 10 runs (133 atoms): 314 to 1,264 s each on one shared H100.", "saddles from proposed paths, in r²SCAN at the searches' cutoff, in our DFT code, 4 runs (133 atoms): 2,381 to 14,068 s each on 8 vCPUs (AMD EPYC, AMD EPYC 9755, Intel Xeon).", "bands that could complete a lower chain, in r²SCAN at the searches' cutoff, in our DFT code, 2 runs (133 atoms): 24 to 69 s each on one H100.", "single points in r²SCAN, with the search for lower states, in our DFT code, 17 runs (132 to 133 atoms): 98 to 1,404 s each on 8 vCPUs (AMD EPYC, AMD EPYC 9755, Intel Xeon).", "single points in r²SCAN, then r²SCAN+rVV10, then PBEsol, with the search for lower states, in our DFT code, 10 runs (133 atoms): 150 to 1,280 s each on 8 vCPUs (AMD EPYC, AMD EPYC 9755, Intel Xeon).", "single points in HSE06, then DD-PBE0, with the search for lower states, in our DFT code, 10 runs (133 atoms): 26 to 37 s each on one H100.", "relaxations of the film with the guest taken out, in r²SCAN at the searches' cutoff, in our DFT code, 5 runs (132 atoms): 252 to 818 s each on 4 vCPUs (AMD EPYC 9755, Intel Xeon).", "a stretch of the search for hops, in r²SCAN at the searches' cutoff, in our DFT code, 2 runs (133 atoms): 307 to 2,455 s each on one H100.", "saddles from proposed paths, in r²SCAN at the searches' cutoff, in our DFT code (133 atoms): 153 s on one H100."]}